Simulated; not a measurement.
{"formula": "Co4AgGa5", "space_group": "P4/mmm", "property": "magnetic ground state among collinear orders", "method": {"name": "r²SCAN", "program": "dft", "known_error": "On metals of V to Ni other than oxides and halides in our tests, it told rightly whether a magnet has a net moment or is an antiferromagnet in 82 of 96, made strong magnets' net moments 14% too large on average, and gave moments to 13 of 22 that have no magnetic order. Its competing phases and elements may have used any of our builds. Put on one zero, their energies agreed within 0.13 meV per atom in nine of ten, but about one magnetic run in fifty ended in another state."}, "notes": ["The moments are spins alone, and a site's is that within a sphere whose radius is about 0.4 of its atom's shortest bond.", "A label such as Co1 counts that element's sites, in the structure's order.", "r²SCAN puts the magnetic metals Cr, Fe and Co too low in energy beside many of their compounds, so one that has been made can seem unstable, most of all where that element is among its competing phases.", "Plain r²SCAN's moments in the antiferromagnetic metals that we tested were about right where the measured ones are large, but 1 to 2 μB too high where those are about 2 μB or less. Plain r²SCAN also gives moments, small or large, to many metals that have no magnetic order."], "caution": "Some of these results are doubtful; see the notes after them.", "values": {"magnetic_order": "antiferromagnetic", "kind_of_order_is_decided_in_this_method": true, "net_moment_μB_per_formula_unit": 0.0, "site_moments_μB": {"Co1": [0.85, -0.85], "Co2": [0.71, -0.71]}, "list_of_orders": [{"order": "the ground state's order (spins opposed in 1/5 of the Co2–Co2 pairs at 2.85 Å, all of the Co1–Co2 pairs at 2.88 Å and all of the Co1–Co1 pairs at 6.92 Å)", "energy_meV_per_magnetic_atom": -18.2}, {"order": "spins opposed in 1/5 of the Co2–Co2 pairs at 2.85 Å, all of the Co1–Co2 pairs at 2.88 Å and none of the Co1–Co1 pairs at 6.92 Å", "energy_meV_per_magnetic_atom": -16.6}, {"order": "spins opposed in 2/5 of the Co2–Co2 pairs at 2.85 Å, none of the Co1–Co2 pairs at 2.88 Å and all of the Co1–Co1 pairs at 6.92 Å", "energy_meV_per_magnetic_atom": -10.9}, {"order": "parallel spins", "energy_meV_per_magnetic_atom": 0}, {"order": "spins opposed in all of the Co2–Co2 pairs at 2.85 Å, none of the Co1–Co2 pairs at 2.88 Å and all of the Co1–Co1 pairs at 6.92 Å (0.5 μB on Co)", "energy_meV_per_magnetic_atom": 51}]}, "structure": {"cell": {"a": 2.876, "c": 15.303}, "sites": [["Co", "2g", 0, 0, 0.2223], ["Co", "2g", 0, 0, 0.4082], ["Ag", "1a", 0, 0, 0], ["Ga", "1d", 0.5, 0.5, 0.5], ["Ga", "2h", 0.5, 0.5, 0.1322], ["Ga", "2h", 0.5, 0.5, 0.3159]], "relaxed_in": "r²SCAN", "starting_structure": "a calculated one from the Alexandria database"}, "ground_state": {"method": "r²SCAN", "program": "dft", "energy_above_hull_meV_per_atom": 57}, "notes_on_the_results": {"notes": ["By their coarse meshes of k-points, the list's energies can be several meV off.", "Spins are opposed in all of the Co2–Co2 pairs at 2.81 Å and in all of the Co1–Co2 pairs at 2.85 Å. The spins form alternating (001) layers, 2.8 to 6.8 Å apart.", "This is the lowest state found from 32 collinear starts. The list's distances and energies, per Co, are from rougher runs with fewer k-points, on the structure relaxed from parallel spins. With the two compared states relaxed and with the full k-points, this state lies 19.8 meV per Co below parallel spins. The list leaves out further states, from −9.4 up."]}}